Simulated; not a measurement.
{"formula": "ZnNi3B4O10", "space_group": "P1", "property": "orbital make-up of the electronic states", "method": {"name": "r²SCAN+U (U = 2.4 eV on Ni), with Löwdin's projections of the states", "program": "our DFT code", "known_error": "In our tests on eleven compounds of Cr to Ni, VASP's U, which acts on other orbitals than our DFT code's, gave the d states 1 to 9 points more of the valence edge, in one made the lowest empty state another band's, and moved the d states' centre up by up to 0.4 eV and the anion's p down by up to 0.6 in the five where those were compared, while another choice of orbitals often changes a share by 10 to 60% of itself."}, "notes": ["Our DFT code projects the states on free atoms' orbitals, made orthogonal by Löwdin's method, and our own script averages over energy, so counts and shares are approximate.", "A shell's centre is the mean energy of the middle 80% of its filled states, over all its element's atoms, and its marks are the means around their 10% and 90% points. Its count includes its share of the bonds, so a formally empty shell has one too.", "What a shell has below the lowest energy that is counted, as in the 2s bands of N, O and F, is left out, so its count can be short.", "In our tests against measurement (in arXiv:1505.05245 and arXiv:2007.11150), r²SCAN put the d states of Zn and Cd 1.6 to 3.2 eV too high.", "Energies are from the valence-band top, and states are counted down to −12 eV, or −17 for Zn 3d. A shell may have gaps between its marks, so its centre is a mean and needn't be a level. Weight in a distant band can pull a mark far out, and the centre too.", "The U lowers the filled states of the shell that it acts on and raises the empty ones, so these figures depend on its size.", "The shares of the highest filled and the lowest empty state are means over any states that are degenerate with them. Those within 0.3 eV can differ, since a flatter band nearby can outweigh that state.", "The rest of the states lies in shells that aren't named, such as most elements' outer s, or in no orbital, as between the atoms. Most metals' empty p shells aren't projected on, so their neighbours' counts and shares take in part of that weight.", "The remaining notes are on the crystal's structure and ground state.", "In our tests on oxides of divalent Mn or Ni, the gap in r²SCAN with a U was mostly too narrow, by up to 1.8 eV.", "r²SCAN+U can choose the wrong magnetic order, or give one to a crystal that really has none."], "structure": {"cell": {"a": 3.104, "b": 6.178, "c": 9.135, "alpha": 104.26, "beta": 90.3, "gamma": 91.89}, "sites": [["Zn", "1a", -0.0001, 0.0019, 0.0042], ["Ni", "1a", 0.4613, 0.4207, 0.7079], ["Ni", "1a", 0.4926, 0.8372, 0.2565], ["Ni", "1a", 0.9731, 0.5947, 0.463], ["B", "1a", 0.0375, 0.5332, 0.0013], ["B", "1a", 0.0661, 0.0933, 0.5276], ["B", "1a", 0.3982, 0.3371, 0.1936], ["B", "1a", 0.4319, 0.8964, 0.7175], ["O", "1a", 0.1785, 0.3574, 0.0609], ["O", "1a", 0.2888, 0.0722, 0.6592], ["O", "1a", 0.4732, 0.5239, 0.3087], ["O", "1a", 0.478, 0.6918, 0.62], ["O", "1a", 0.5034, 0.9413, 0.8668], ["O", "1a", 0.5103, 0.1258, 0.186], ["O", "1a", 0.9589, 0.3081, 0.5393], ["O", "1a", 0.9648, 0.4923, 0.852], ["O", "1a", 0.9923, 0.7384, 0.1008], ["O", "1a", 0.9886, 0.9094, 0.4124]], "relaxed_in": "r²SCAN+U (U = 2.4 eV on Ni)", "starting_structure": "a calculated one from the Materials Project"}, "values": {"filled_shells": {"Zn 3d": {"electrons_per_atom": 10.0, "centre_eV": -4.05, "lower_mark_eV": -5.5, "upper_mark_eV": -2.0}, "Ni 3d": {"electrons_per_atom": 8.2, "centre_eV": -2.44, "lower_mark_eV": -5.3, "upper_mark_eV": -0.9}, "B 2p": {"electrons_per_atom": 1.1, "centre_eV": -5.36, "lower_mark_eV": -8.0, "upper_mark_eV": -2.2}, "O 2p": {"electrons_per_atom": 5.1, "centre_eV": -3.6, "lower_mark_eV": -7.2, "upper_mark_eV": -0.7}}, "shares_within_0.3_eV_of_the_valence_band_top_percent": {"O 2p": 71, "Ni 3d": 24, "Zn 3d": 2, "B 2p": 1, "the rest": 2}, "shares_within_0.3_eV_of_the_conduction_band_bottom_percent": {"Ni 3d": 84, "O 2p": 8, "B 2p": 4, "the rest": 4}, "shares_of_the_highest_filled_state_percent": {"O 2p": 71, "Ni 3d": 23, "Zn 3d": 4, "B 2p": 1, "the rest": 2}, "shares_of_the_lowest_empty_state_percent": {"Ni 3d": 84, "O 2p": 8, "B 2p": 5, "the rest": 4}}, "ground_state": {"method": "r²SCAN+U", "program": "our DFT code", "energy_above_hull_meV_per_atom": 19, "magnetic_order": "antiferromagnetic"}, "run_times": {"this_property": ["Our DFT code, r²SCAN+U single point with density of states (36 atoms, 72 k-points, 630-point k-mesh for the density of states, spin-polarised): 5.2 min on 16 vCPUs (AMD EPYC)."]}}